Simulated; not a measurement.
{"formula": "BaNb2O4", "space_group": "Pbcm", "property": "point defect", "of": {"defect": "Cl on O's site", "site": ["O", "4d", 0.4815, 0.6519, 0.25]}, "method": {"name": "HSE06 supercell at one k-point, with the atoms held where r²SCAN left them after a search in PBEsol, and corrected for its size", "program": "VASP 6.6.1, with our DFT code for the band gap and the permittivities, and pydefect 0.10.1 for the correction", "known_error": "Twenty donors' levels were 0.13 eV from measured ones on average, but the eight deeper than 0.1 eV were 0.3 off and the worst 1.2; it binds localised holes less deeply than our study in r²SCAN, by up to 2 eV in the widest gaps."}, "notes": ["Only the nearest neighbours are listed, so longer bonds may be left out."], "caution": "Some of these results are doubtful; see the notes after them.", "values": {"host_band_gap_eV": 1.46, "stable_charges": [1, 0, -1], "transition_levels": [{"charges": "+1/0", "above_valence_band_eV": 0.58, "below_conduction_band_eV": 0.88}, {"charges": "0/-1", "above_valence_band_eV": 0.66, "below_conduction_band_eV": 0.8}]}, "structure": {"cell": {"a": 5.12, "b": 13.248, "c": 5.907}, "sites": [["Ba", "4d", 0.2085, 0.0038, 0.25], ["Nb", "4c", 0.3481, 0.25, 0], ["Nb", "4d", 0.1533, 0.748, 0.25], ["O", "4d", 0.4815, 0.6519, 0.25], ["O", "4d", 0.4882, 0.8451, 0.25], ["O", "8e", 0.0127, 0.1513, 0.5045]], "relaxed_in": "r²SCAN", "starting_structure": "a guess, made by putting other elements into another crystal's structure, and relaxing or resizing it with learned potentials"}, "ground_state": {"method": "r²SCAN", "program": "our DFT code", "energy_above_hull_meV_per_atom": 44, "magnetic_order": "none"}, "notes_on_the_results": {"notes": ["Charges from +1 to −1 were calculated, in a supercell of 112 atoms whose images lie 11.8 Å apart. There, at one mean-value k-point, away from Γ, VASP relaxed 14 defect structures with PBEsol, and then, with r²SCAN, the best at each charge that the defect held. A relaxation stops, often at its first step in the second functional, once it is predicted to gain under 4 meV more in the first or 8 meV in the second, and that gain is counted. One that runs out of steps may have up to 50 meV left. The size correction (after Kumagai and Oba) uses a static permittivity of 10.6 to 15.6 by axis. Of three sites it is on the one that is lowest at a charge of +1, by 0.09 and 0.44 eV in PBEsol. Its other charges were started only there, and on another site its levels may differ.", "VASP then ran HSE06 on four of the defect's structures and on the perfect cell, with the atoms held. Those are the states that were stable in r²SCAN or might become so, and the hybrid hasn't tested any other charge. The valence-band top is the perfect cell's highest level, moved by r²SCAN's step from its k-point to the true top, and the gap of 1.5 eV is HSE06's by our DFT code.", "As the Fermi level rises through the gap, the defect's charge goes from +1 to 0, then −1. (+1/0) lies 0.58 eV above the valence-band top and 0.88 eV below the conduction-band bottom. (0/−1) lies 0.66 eV above the valence-band top and 0.80 eV below the conduction-band bottom.", "Counting from the valence-band top, the study from r²SCAN's energies, in the same gap, has (+1/0) at 0.42 eV; (0/−1) at 0.59 eV. That study's energy at a charge of 0 isn't plain r²SCAN's, whose self-interaction tends to spread a carrier. The trapped hole's energy is taken from its orbital, as calculated in the same structure without that carrier.", "At a charge of +1, it has 3 Nb at 2.46 to 2.66 Å, 1 Ba at 2.80 Å and 2 O at 2.89 Å, where O had 3 Nb at 2.11 to 2.15 Å, 1 Ba at 2.52 Å and 3 O at 2.56 to 2.94 Å (of which 1 O is now 3.12 Å away), and lies 0.6 Å off the site. At a charge of 0, with one unpaired electron and 58% of the atoms' spin on two Nb, it has 1 Nb at 2.65 Å, 3 O at 2.77 to 3.00 Å and 4 Ba at 2.79 to 3.15 Å, where O had 3 Nb at 2.11 to 2.15 Å, 1 Ba at 2.52 Å and 3 O at 2.56 to 2.94 Å (of which 2 Nb are now 3.34 Å away and 1 O is now 3.84 Å away), and lies 1.4 Å off the site. At a charge of −1, it has 4 Ba at 2.76 to 3.04 Å, 5 O at 2.79 to 3.26 Å and 1 Nb at 2.89 Å, where O had 3 Nb at 2.11 to 2.15 Å, 1 Ba at 2.52 Å and 3 O at 2.56 to 2.94 Å (of which 2 Nb are now 3.68 Å away and 1 O is now 4.25 Å away), and lies 1.8 Å off the site.", "With self-interaction taken out, the study in r²SCAN traps a hole 0.59 eV from the valence-band top, at a charge of 0. Methods can differ by half an eV or more on such a carrier, even on one structure.", "The charge 0 is stable by only 0.04 eV, which is within this method's error, so it may not be stable at all.", "The remaining notes are on the crystal's structure and ground state.", "At its size, the gap in r²SCAN is typically 20 to 40% too narrow, by our tests, and can be under half the real one."]}, "run_times": {"this_property": ["Our DFT code, r²SCAN single point (28 atoms, 24 k-points): 14 s on 4 vCPUs (Intel Xeon).", "Our DFT code, HSE06 single point with band energies (28 atoms, 36 k-points, bands at 1 k-point): 2.5 min on 32 vCPUs (Intel Xeon).", "Our DFT code, HSE06 single point (28 atoms, 36 k-points): 2.1 min on 32 vCPUs (Intel Xeon).", "Our DFT code, r²SCAN single point with band energies (28 atoms, 64 k-points, bands at 4 k-points): 37 s on 4 vCPUs (Intel Xeon).", "Our DFT code, r²SCAN DFPT Γ-point phonons, permittivity and Born charges with their ground state (28 atoms, 60 k-points, further k-points of its own for the field's response): 2.8 min on 16 vCPUs (AMD EPYC).", "pydefect, finite-size charge corrections, 41 runs: 2 to 5 s each on 4 vCPUs, summing to 2.0 min.", "Its runs, timed or not, include those on the perfect crystal, and the semilocal search for the defect's structures."]}}